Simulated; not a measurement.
{"formula": "Pu2H2IBr3", "space_group": "P3m1", "property": "effective masses", "method": {"name": "r²SCAN+rVV10 without spin–orbit coupling or phonons, as the bare bands' conductivity masses, averaged over each edge's carriers at 300 K", "program": "The DFT code and BoltzTraP2 26.3.1", "known_error": "Our tests don't cover masses that fail their checks, or that are from a gap under 0.1 eV."}, "notes": ["Carrier masses, by BoltzTraP2 on the DFT code's bands in r²SCAN+rVV10 without spin–orbit coupling, whose gap is 0.47 eV. They are averaged over the carriers in all of a band edge's valleys at 300 K, with one relaxation time, and over magnetic domains. The figures in these notes are only a guide, and aren't given as values.", "Values are capped at 50 mₑ. A heavier mass is only rough, and the interpolation's noise can make it far too light.", "In reality an actinide's 5f bands are much changed by spin–orbit coupling and by correlation, which are left out, so the figures for any edge that is made of them are only a rough guide.", "The remaining notes are on the crystal's structure and ground state.", "A partly filled 5f shell has several states in r²SCAN, and a calculation can end in one that is up to 0.1 eV per atom above the lowest, with another gap and another ranking of the magnetic orders.", "r²SCAN puts the filled 5f levels of plutonium too high and the empty ones too low, so the real gap may be much wider than r²SCAN's, as it was by 1.5 to 2 eV in our tests of three dioxides. Spin–orbit coupling, which is left out, splits the 5f bands of plutonium, and may change the band gap markedly.", "r²SCAN+rVV10 can choose the wrong magnetic order, or give one to a crystal that really has none."], "caution": "The crystal's structure or ground state is in some doubt; see the notes after the results.", "structure": {"cell": {"a": 3.972, "c": 14.331}, "sites": [["Pu", "1a", 0, 0, 0], ["Pu", "1a", 0, 0, 0.4835], ["H", "1b", "1/3", "2/3", 0.485], ["H", "1c", "2/3", "1/3", 0.9971], ["I", "1b", "1/3", "2/3", 0.8472], ["Br", "1b", "1/3", "2/3", 0.1337], ["Br", "1c", "2/3", "1/3", 0.3493], ["Br", "1c", "2/3", "1/3", 0.618]], "relaxed_in": "r²SCAN+rVV10", "starting_structure": "a calculated one from the Open Quantum Materials Database"}, "values": {"electron_mass_mₑ": null, "hole_mass_mₑ": null}, "ground_state": {"method": "r²SCAN+rVV10", "program": "dft", "energy_above_hull_meV_per_atom": 3, "magnetic_order": "antiferromagnetic", "kind_of_order_is_decided_in_this_method": false}, "notes_on_the_results": {"notes": ["Electrons: 0.055 mₑ in the ab plane and 0.038 along c, with a harmonic mean of 0.048. Their density-of-states mass, with all bands and valleys, is 0.12 mₑ. At the edge's own wavevector, the next band of its spin lies 0.16 eV higher. Among the states within 0.1 eV of the edge, that vertical distance falls to about 0.07 eV.", "Holes: 86 mₑ in the ab plane and 4300 along c, with a harmonic mean of 130. Their density-of-states mass, with all bands and valleys, is 20.1 mₑ. At the edge's own wavevector, the next band of its spin lies 0.24 eV lower. Among the states within 0.1 eV of the edge, that vertical distance falls to about 0.16 eV.", "The magnetic cell is twice as large as the crystal's primitive cell. That folds the bands, so the next band can be the same one, brought from another wavevector.", "These masses aren't settled, since they fail our usual checks: the interpolation misses further levels near the edges by about 25 meV; an interpolated band edge lies 489 meV from the calculated one; the electrons' interpolated slopes are too far from the calculated ones.", "The remaining notes are on the crystal's structure and ground state.", "The ground state's moments on plutonium are the spins alone, without the orbital moments that spin–orbit coupling brings. The real moments on plutonium, and their order, may be quite different, or they may vanish.", "The magnetic order is undecided, since the lowest states are too close to rank with confidence.", "The gap depends on the order: in r²SCAN+rVV10 and on the same k-points, another state, with a net moment of 5.0 μB per formula unit, has a gap that is 0.18 eV narrower.", "In its magnetic order, a distortion shifts atoms by up to 0.02 Å, which is averaged out in the structure that is given."]}, "run_times": {"this_property": ["r²SCAN+rVV10 single point with band energies, 9 runs (16 atoms, 144 k-points, spin-polarised): from 6.1 min (bands at 50 k-points) to 10 min (bands at 320 k-points) on 16 vCPUs, summing to 73 min.", "BoltzTraP2, band interpolation and Boltzmann transport (16 atoms, 18 bands, 408 irreducible k-points): 25 s on 4 vCPUs (AMD EPYC).", "Together these used 20 vCPU-hours."]}}